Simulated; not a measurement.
{"formula": "HfTi2Mo", "space_group": "P4/mmm", "property": "relaxed structure and formation energy", "method": {"name": "r²SCAN", "program": "dft", "known_error": "On alloys and other crystals with few anions or none in our tests, it missed measured formation enthalpies by 0.05 eV per atom and volumes by 1.5% on average. Its competing phases and elements may have used any of our builds. Put on one zero, their energies agreed within 0.13 meV per atom in nine of ten, but about one magnetic run in fifty ended in another state."}, "notes": ["A learned potential took the relaxation's first steps, and DFT finished it. No distortion of lower symmetry was looked for, except any that an order of spins or orbitals brings, so the crystal may be unstable against one.", "The values with spin–orbit coupling rest on a further run, with no atom moved. All the others leave it out.", "The hull is built from a list of measured and predicted phases of these elements, in the same method. Most of those were relaxed by a learned potential and then loosely by DFT, which in a few left the potential's cell as it was.", "In our tests the cohesive energies of 22 transition metals missed by 0.4 eV per atom on average, and a compound carries its elements' errors in proportion.", "The states at the Fermi level are averaged over about 0.1 eV.", "The formation energy is relative to hcp Hf, ω-Ti (lower in r²SCAN than its usual form) and bcc Mo."], "values": {"formation_energy_eV_per_atom": -0.001, "energy_above_hull_meV_per_atom": 71, "cohesive_energy_eV_per_atom": 5.34, "band_gap_eV": 0.0, "states_at_fermi_level_per_eV_per_atom": 1.53, "unenhanced_sommerfeld_coefficient_mJ_per_K2_per_mol_of_atoms": 3.6, "density_g_per_cm3": 8.64, "volume_Å3_per_atom": 17.79, "magnetic_order": "none", "formation_energy_with_spin_orbit_eV_per_atom": -0.006, "band_gap_with_spin_orbit_eV": 0.0, "states_at_fermi_level_with_spin_orbit_per_eV_per_atom": 1.56, "dimensions_of_bonding": 3, "is_polar": false, "nearest_neighbours_Å": {"Ti–Mo": 2.7, "Hf–Ti": 3.02}, "neighbours": {"Hf": "8 Ti at 3.02 Å, 4 Hf at 3.24 Å and 2 Mo at 3.40 Å", "Ti": "4 Mo at 2.70 Å, 5 Ti (1 at 2.86 and 4 at 3.24 Å) and 4 Hf at 3.02 Å", "Mo": "8 Ti at 2.70 Å, 4 Mo at 3.24 Å and 2 Hf at 3.40 Å"}, "lowest_mixture_of_other_formulas": [{"formula": "HfTi2", "space_group": "P6/mmm", "share_of_atoms": 0.5, "formation_energy_eV_per_atom": -0.017, "structure_is_from": "OQMD"}, {"formula": "HfMo2", "space_group": "Fd-3m", "share_of_atoms": 0.25, "formation_energy_eV_per_atom": -0.166, "structure_is_from": "the Materials Project"}, {"formula": "Ti2Mo", "space_group": "C2/m", "share_of_atoms": 0.25, "formation_energy_eV_per_atom": -0.087, "structure_is_by_analogy": true}], "energy_above_that_mixture_meV_per_atom": 71}, "structure": {"cell": {"a": 3.235, "c": 6.799}, "sites": [["Hf", "1a", 0, 0, 0], ["Ti", "2h", 0.5, 0.5, 0.2894], ["Mo", "1b", 0, 0, 0.5]], "relaxed_in": "r²SCAN", "before_relaxation": {"source": "a calculated one from the Alexandria database", "space_group": "P4/mmm", "cell": {"a": 3.243, "c": 6.781}, "sites": [["Hf", "1a", 0, 0, 0], ["Ti", "2h", 0.5, 0.5, 0.2873], ["Mo", "1b", 0, 0, 0.5]]}}, "notes_on_the_results": {"notes": ["Another structure of this formula, one from Alexandria in space group Immm, lies 51 meV per atom below the crystal. That structure has a formation energy of −0.052 eV per atom and 17.9 Å³ per atom, and is listed with 4 atoms in its primitive cell. On its own mesh of k-points, that structure's gap is zero in r²SCAN.", "No lower state came from starting with parallel or opposed spins."]}, "run_times": {"relaxation_and_ground_state": ["The learned potential PET-MAD, first guess at the structure, which DFT may not use (4 atoms): 13 s on 4 vCPUs (AMD EPYC).", "r²SCAN single point, 16 runs: from 5 s (4 atoms, 128 k-points, spin-polarised) to 35 s (8 atoms, 288 k-points, spin-polarised, light settings) on 4 vCPUs, summing to 3.9 min.", "r²SCAN relaxation (4 atoms, 512 k-points, 5 steps): 11 s on 4 vCPUs (Intel Xeon).", "r²SCAN relaxation (4 atoms, 3,072 k-points, 6 steps): 13 s on 16 vCPUs (AMD EPYC).", "r²SCAN single point with band energies (4 atoms, 576 k-points, bands at 269 k-points): 12 s on 4 vCPUs (AMD EPYC).", "r²SCAN single point with density of states (4 atoms, 2,000 k-points): 10 s on 4 vCPUs (AMD EPYC).", "r²SCAN+SOC single point with density of states (4 atoms, 2,000 k-points): 11 s on 16 vCPUs (AMD EPYC).", "Together these used 25 vCPU-minutes."]}}